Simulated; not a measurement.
{"material": "amorphous SiO₂/largely crystalline HfO₂ with an oxide layer of 50% Nb and 50% Tm, at 10.9×10¹⁴ cations/cm²", "family": "thinner and thicker dipole layers between amorphous silica and largely crystalline hafnia", "design": {"dopant": "Nb", "codopant": "Tm", "share": 50, "cations": 12}, "added_cations_1e14_per_cm2": {"Nb": 5.44, "Tm": 5.44}, "method": "Learned potentials made this structure. NEP89 quenched the two films, and PET-MAD relaxed them, and then, with every mass set to 25 u, melted the middle of the stack at 5000 K, held it at 3200 K for 4.5 ps, cooled it to 1400 K in 9 ps and then to 100 K, and relaxed it. r²SCAN in our DFT code at 500 eV (PAW, Γ point, dipole correction) then relaxed it for up to 12 steps, towards 0.12 eV/Å. Atoms tagged 0 stayed where the potentials put them, and those tagged 2 moved as one body. The undoped stacks' and crystalline oxides' values were calculated beforehand in our DFT code, with the same PAW files. A threshold shift is the vacuum step of a blank, which is the same stack with a layer of HfO₂, less this stack's. The learned potential is poor for open 4f shells, so it melted Lu in place of Tm, and only the DFT relaxation tells the two apart. There Tm is trivalent, with its 4f electrons held in the core, so their levels are left out of the gap. The blank's layer has as many cations as this one. What HSE06 adds to the blank is taken from a blank with eight. No cell was tested for whether bonds still join the silica to the hafnia.", "check_against_measurements": "At this dose the method failed its check. With La, Al and Y, mean shifts from the blank were 0.37 V off, where predicting no shift gives 0.29, though the three came out in the measured order. From the stack with no layer, which wasn't the check's zero, they were 0.20 V off. The measured values were interpolated or scaled from other doses, and the other elements and quantities are unchecked at this one. No measured shift was compared for Nb. No measured shift was compared for Tm.", "limits": "There is no silicon channel, gate metal or fixed charge, and the layer was put at the interface by hand. The potentials have no explicit long-range electrostatics. PET-MAD's energies favour large dipoles more than r²SCAN's do, so it probably exaggerates differences between layers. The slab's free faces can set its gap. The melt's height is fixed by an assumed volume for each oxide, which the added thickness mostly repeats.", "note": "This is one small glass. Its step scatters from glass to glass by 0.6 to 1.2 V, depending on the layer, so only the mean of many is a prediction. A state's shares are as our DFT code divides it among the atoms, and another division would give other shares.", "caution": "Some of these results are doubtful; see the notes after them.", "zero_of_the_shifts": "The blank only adds HfO₂ to HfO₂, which should shift nothing, yet its vacuum step lies 0.41 ± 0.05 V from that of the stack with no layer, for an unknown cause. So the zero of these shifts is unsure by about that much, and those from the blank were mostly more negative than the measured ones. This layer's mean shift is negative from the blank and positive from the stack with no layer, so the calculation doesn't show which way it moves a threshold.", "threshold_shift_of_all_cells_V": {"mean": -0.107, "standard_error": 0.078, "cells": 128, "mean_from_the_stack_with_no_layer": 0.303}, "r2SCAN": {"vacuum_step_hafnia_less_silica_eV": -1.074, "slab_gap_eV": 3.253, "highest_filled_state_shares": {"Si": 0.0, "O": 0.94, "Hf": 0.06, "Tm": 0.0, "Nb": 0.0}, "lowest_empty_state_shares": {"Si": 0.0, "O": 0.35, "Hf": 0.04, "Tm": 0.04, "Nb": 0.57}, "threshold_shift_V": -1.002, "largest_force_left_eV_per_angstrom": 0.107, "dopants": {"Nb": {"effective_coordination_number": 4.36, "oxygen_bond_angstrom": 1.896, "share_of_its_oxygens_on_Si": 0.23, "share_of_its_oxygens_on_Hf": 0.42}, "Tm": {"effective_coordination_number": 5.61, "oxygen_bond_angstrom": 2.229, "share_of_its_oxygens_on_Si": 0.28, "share_of_its_oxygens_on_Hf": 0.41}}, "Si_O_Si_bridges": 43, "oxygens_on_one_Si": 10, "O_O_bonds": 0}, "structure_from_the_learned_potentials": {"cell_angstrom": [10.5, 10.5, 31.0], "elements": "Si Si Si O O Si O Si O O O O O Si O Si O Si O O O Si O O Si O O O O O Si Si Si O Si Si O Si O O O O Si O Si O O O O O Si Si O O O Si Si O O O Si O O Si O O O O O O O O Hf O O O Hf O O O O O O O O O O O Hf Hf O O O O Hf O Hf Hf Hf Hf Hf O O O O Hf O Hf O Hf Hf O O O O Hf O O Hf O Hf Hf Hf O O Hf Hf O Hf Hf O O O O Hf O O O O O O O O O O Tm O O O O Nb O O Nb O O Tm Nb O O O Nb O O O O O O Tm O O O Tm Tm O O Tm O Nb Nb", "tags": "100000100111101010100010000011111100110000011010001111111110111101101000122212212212222111111221112121211212122211211122211221112212212111221221111111111111111111111111111111111111", "positions_angstrom": [[4.224, 4.93, 11.577], [4.351, 6.326, 8.909], [2.448, 8.462, 8.06], [2.838, 4.144, 6.22], [7.627, 9.33, 5.362], [5.653, 1.527, 7.809], [5.152, 0.743, 9.117], [7.677, 0.293, 6.056], [6.146, 0.677, 6.49], [9.928, 5.049, 12.717], [7.772, 7.422, 12.715], [3.941, 6.06, 10.459], [3.134, 7.814, 12.567], [7.079, 5.138, 6.162], [7.552, 9.404, 10.92], [1.261, 4.443, 6.47], [1.665, 3.752, 10.473], [0.442, 7.311, 6.41], [3.887, 9.83, 11.017], [1.574, 8.473, 6.676], [0.241, 3.421, 5.668], [9.214, 2.897, 5.985], [7.725, 3.62, 12.164], [8.537, 1.519, 5.326], [8.112, 7.9, 5.992], [5.745, 7.101, 8.75], [7.882, 7.853, 7.613], [10.353, 6.924, 7.861], [9.638, 3.901, 10.299], [4.1, 3.413, 11.058], [0.182, 7.485, 9.36], [9.04, 9.947, 10.556], [7.148, 7.867, 11.289], [0.422, 6.098, 10.153], [7.291, 6.694, 8.602], [4.309, 4.074, 6.898], [3.324, 0.77, 17.741], [2.789, 6.59, 13.545], [3.362, 9.729, 8.408], [4.557, 2.524, 7.211], [8.149, 4.062, 5.601], [8.451, 0.153, 7.474], [8.473, 1.536, 8.343], [9.673, 8.636, 9.852], [3.754, 0.167, 9.661], [7.405, 5.312, 7.754], [1.548, 8.33, 9.38], [3.285, 7.091, 7.974], [7.002, 2.208, 8.412], [9.685, 7.836, 5.558], [4.396, 8.808, 12.151], [6.617, 4.13, 13.265], [7.748, 6.799, 10.161], [7.349, 5.122, 14.305], [8.161, 0.853, 14.14], [9.302, 3.784, 11.898], [2.663, 2.598, 11.011], [9.008, 0.885, 9.773], [2.333, 2.138, 12.489], [4.376, 4.826, 8.333], [0.147, 5.343, 14.143], [3.077, 5.146, 12.795], [1.004, 4.124, 14.677], [0.531, 4.535, 9.665], [0.984, 4.418, 8.089], [2.729, 1.39, 9.924], [4.874, 9.492, 13.499], [9.368, 2.627, 7.583], [3.648, 6.667, 14.905], [7.318, 6.586, 5.428], [1.026, 5.926, 5.832], [5.529, 4.662, 5.973], [0.525, 9.919, 21.319], [3.81, 6.416, 23.852], [6.297, 1.169, 25.611], [3.81, 9.915, 23.854], [6.133, 2.897, 21.506], [6.339, 6.416, 23.654], [1.092, 6.412, 23.675], [2.439, 4.663, 21.71], [6.296, 4.667, 25.608], [3.497, 1.162, 25.672], [5.592, 2.103, 17.6], [8.737, 8.163, 25.674], [1.051, 4.662, 25.631], [6.297, 8.172, 25.604], [9.066, 2.909, 23.86], [2.613, 6.84, 20.258], [1.792, 2.668, 21.407], [4.113, 10.026, 21.172], [4.9, 8.511, 22.055], [0.407, 2.773, 19.995], [6.177, 7.373, 15.419], [6.339, 9.922, 23.65], [2.348, 6.413, 25.255], [7.686, 8.129, 21.869], [1.088, 6.155, 21.552], [5.293, 0.126, 18.189], [10.184, 1.16, 24.154], [2.394, 8.013, 18.581], [7.59, 9.914, 25.239], [0.267, 5.638, 19.811], [1.093, 9.914, 23.674], [3.667, 5.126, 18.281], [8.237, 6.528, 19.777], [2.348, 2.911, 25.254], [7.71, 1.55, 21.762], [10.181, 4.66, 24.157], [5.965, 10.378, 20.181], [7.589, 6.413, 25.241], [2.348, 9.913, 25.255], [9.066, 9.911, 23.858], [0.23, 8.061, 22.0], [0.924, 6.902, 17.601], [6.341, 2.912, 23.652], [9.197, 2.935, 21.264], [9.258, 8.128, 17.685], [4.947, 1.231, 22.034], [7.589, 2.91, 25.241], [3.497, 8.163, 25.671], [4.928, 4.665, 24.135], [3.999, 5.106, 20.348], [6.969, 6.317, 21.458], [1.094, 2.907, 23.672], [3.812, 2.914, 23.856], [7.235, 9.994, 21.689], [7.045, 3.577, 18.094], [1.99, 9.198, 16.525], [4.927, 8.167, 24.133], [4.929, 1.165, 24.134], [5.084, 4.561, 22.061], [1.053, 8.164, 25.632], [8.735, 4.66, 25.672], [10.266, 0.516, 17.622], [10.182, 8.163, 24.157], [7.688, 4.319, 21.592], [10.399, 1.32, 22.04], [3.847, 9.39, 19.27], [1.053, 1.164, 25.632], [8.739, 1.159, 25.673], [9.04, 4.74, 17.741], [9.067, 6.412, 23.862], [3.496, 4.664, 25.67], [2.282, 0.518, 21.312], [5.47, 6.428, 20.273], [3.478, 2.953, 17.904], [5.585, 10.244, 16.288], [4.014, 7.53, 17.314], [9.064, 10.035, 20.448], [9.619, 6.098, 15.168], [1.884, 0.67, 16.422], [3.868, 4.128, 15.951], [5.849, 2.941, 14.049], [4.533, 5.759, 16.666], [5.617, 5.076, 12.356], [3.215, 2.981, 20.033], [6.63, 1.539, 15.464], [9.605, 6.287, 18.579], [8.845, 8.501, 15.02], [8.057, 2.522, 16.697], [9.997, 2.467, 12.59], [9.159, 9.82, 18.522], [9.849, 10.17, 11.964], [1.197, 6.685, 13.972], [5.698, 3.665, 19.684], [1.488, 2.48, 17.06], [0.46, 0.411, 14.875], [10.346, 4.517, 22.075], [0.233, 7.961, 15.845], [3.039, 1.203, 15.146], [5.555, 7.886, 11.47], [0.912, 9.184, 19.473], [9.996, 2.715, 17.882], [2.818, 3.167, 14.233], [7.488, 10.334, 18.106], [8.372, 2.761, 19.411], [4.471, 8.738, 15.388], [6.204, 5.202, 17.186], [9.809, 0.825, 13.464], [7.787, 7.038, 14.558]]}, "structure_after_r2SCAN": {"cell_angstrom": [10.5, 10.5, 31.0], "elements": "Si Si Si O O Si O Si O O O O O Si O Si O Si O O O Si O O Si O O O O O Si Si Si O Si Si O Si O O O O Si O Si O O O O O Si Si O O O Si Si O O O Si O O Si O O O O O O O O Hf O O O Hf O O O O O O O O O O O Hf Hf O O O O Hf O Hf Hf Hf Hf Hf O O O O Hf O Hf O Hf Hf O O O O Hf O O Hf O Hf Hf Hf O O Hf Hf O Hf Hf O O O O Hf O O O O O O O O O O Tm O O O O Nb O O Nb O O Tm Nb O O O Nb O O O O O O Tm O O O Tm Tm O O Tm O Nb Nb", "tags": "100000100111101010100010000011111100110000011010001111111110111101101000122212212212222111111221112121211212122211211122211221112212212111221221111111111111111111111111111111111111", "positions_angstrom": [[4.363, 4.952, 11.584], [4.351, 6.326, 8.909], [2.448, 8.462, 8.06], [2.838, 4.144, 6.22], [7.627, 9.33, 5.362], [5.653, 1.527, 7.809], [5.162, 0.736, 9.104], [7.677, 0.293, 6.056], [6.146, 0.677, 6.49], [10.106, 5.078, 12.717], [7.883, 7.529, 12.633], [3.989, 6.058, 10.466], [3.209, 7.876, 12.451], [7.079, 5.138, 6.162], [7.589, 9.46, 10.85], [1.261, 4.443, 6.47], [1.858, 3.884, 10.446], [0.442, 7.311, 6.41], [3.887, 9.868, 10.981], [1.574, 8.473, 6.676], [0.241, 3.421, 5.668], [9.214, 2.897, 5.985], [7.916, 3.666, 12.141], [8.537, 1.519, 5.326], [8.112, 7.9, 5.992], [5.745, 7.101, 8.75], [7.882, 7.853, 7.613], [10.353, 6.924, 7.861], [9.816, 3.828, 10.338], [4.25, 3.433, 11.073], [0.188, 7.489, 9.351], [9.085, 9.971, 10.501], [7.204, 7.921, 11.228], [0.425, 6.111, 10.151], [7.291, 6.694, 8.602], [4.309, 4.074, 6.898], [3.71, 1.032, 17.578], [2.943, 6.693, 13.49], [3.362, 9.729, 8.408], [4.557, 2.524, 7.211], [8.149, 4.062, 5.601], [8.451, 0.153, 7.474], [8.473, 1.536, 8.343], [9.68, 8.664, 9.769], [3.749, 0.203, 9.639], [7.405, 5.312, 7.754], [1.56, 8.32, 9.383], [3.285, 7.091, 7.974], [7.002, 2.208, 8.412], [9.685, 7.836, 5.558], [4.478, 8.854, 12.065], [6.822, 4.246, 13.208], [7.789, 6.815, 10.137], [7.557, 5.286, 14.199], [8.411, 0.814, 14.056], [9.5, 3.774, 11.941], [2.78, 2.686, 11.036], [9.051, 0.922, 9.754], [2.418, 2.329, 12.537], [4.376, 4.826, 8.333], [0.249, 5.499, 14.144], [3.258, 5.202, 12.845], [1.02, 4.288, 14.819], [0.632, 4.555, 9.678], [0.984, 4.418, 8.089], [2.774, 1.457, 9.957], [5.013, 9.56, 13.37], [9.368, 2.627, 7.583], [3.802, 6.921, 14.82], [7.318, 6.586, 5.428], [1.026, 5.926, 5.832], [5.529, 4.662, 5.973], [0.984, 10.294, 21.084], [4.294, 6.783, 23.62], [6.781, 1.537, 25.379], [4.294, 10.283, 23.621], [6.583, 3.261, 21.275], [6.823, 6.784, 23.422], [1.576, 6.779, 23.443], [2.881, 5.021, 21.478], [6.78, 5.034, 25.376], [3.981, 1.529, 25.439], [6.013, 2.32, 17.411], [9.22, 8.531, 25.442], [1.535, 5.03, 25.399], [6.781, 8.54, 25.372], [9.55, 3.276, 23.627], [3.016, 7.164, 20.034], [2.243, 3.04, 21.186], [4.568, 10.344, 20.985], [5.31, 8.804, 21.844], [0.908, 3.184, 19.717], [6.296, 7.496, 15.339], [6.822, 10.29, 23.418], [2.832, 6.78, 25.022], [8.116, 8.5, 21.649], [1.523, 6.514, 21.327], [5.708, 0.354, 18.035], [10.668, 1.528, 23.922], [2.758, 8.31, 18.361], [8.073, 10.281, 25.007], [0.593, 6.073, 19.619], [1.577, 10.281, 23.441], [4.079, 5.382, 18.1], [8.588, 6.994, 19.502], [2.832, 3.279, 25.022], [8.182, 1.943, 21.509], [10.665, 5.028, 23.925], [6.426, 10.64, 19.982], [8.073, 6.781, 25.009], [2.832, 10.28, 25.023], [9.55, 10.279, 23.625], [0.706, 8.44, 21.769], [1.248, 7.248, 17.369], [6.825, 3.279, 23.419], [9.664, 3.312, 20.975], [9.662, 8.576, 17.462], [5.451, 1.555, 21.801], [8.073, 3.277, 25.008], [3.98, 8.53, 25.438], [5.412, 5.033, 23.903], [4.436, 5.467, 20.125], [7.387, 6.692, 21.204], [1.578, 3.274, 23.44], [4.296, 3.282, 23.623], [7.726, 10.378, 21.475], [7.498, 3.838, 17.861], [2.451, 9.387, 16.409], [5.411, 8.534, 23.901], [5.413, 1.533, 23.902], [5.564, 4.936, 21.824], [1.536, 8.532, 25.399], [9.219, 5.027, 25.44], [10.743, 0.93, 17.395], [10.666, 8.531, 23.924], [8.154, 4.696, 21.279], [10.872, 1.707, 21.786], [4.255, 9.676, 19.099], [1.537, 1.532, 25.399], [9.223, 1.527, 25.441], [9.386, 5.093, 17.569], [9.55, 6.78, 23.63], [3.979, 5.032, 25.437], [2.744, 0.849, 21.095], [5.889, 6.794, 20.024], [3.962, 3.233, 17.743], [5.934, 10.388, 16.162], [4.379, 7.751, 17.196], [9.509, 10.416, 20.235], [9.761, 6.369, 15.101], [2.246, 0.842, 16.364], [4.209, 4.397, 15.767], [6.122, 3.049, 14.019], [4.927, 6.035, 16.447], [5.792, 5.141, 12.282], [3.72, 3.281, 19.881], [7.0, 1.701, 15.384], [9.967, 6.68, 18.338], [8.991, 8.698, 14.822], [8.507, 2.811, 16.448], [10.181, 2.458, 12.651], [9.597, 10.246, 18.312], [9.97, 10.157, 11.867], [1.352, 6.771, 13.895], [6.157, 3.962, 19.435], [2.013, 2.782, 16.715], [0.702, 0.125, 14.78], [10.822, 4.857, 21.843], [0.481, 8.334, 15.576], [3.251, 1.223, 14.93], [5.613, 7.918, 11.38], [1.317, 9.582, 19.22], [10.49, 3.159, 17.564], [2.862, 3.328, 14.354], [7.93, 10.75, 17.872], [8.891, 3.042, 19.125], [4.593, 9.018, 15.314], [6.579, 5.403, 16.975], [10.047, 0.741, 13.404], [7.936, 7.207, 14.477]]}, "notes_on_the_results": {"known_limit": "Where our DFT code holds a lanthanide's 4f shell in the core, it uses pslibrary's PAW files with an added f projector. That projector was set by agreement with VASP, so a repeat in VASP isn't wholly independent. "}, "run_times": ["melt and quench of 2 cells with the learned potential PET-MAD, 64 runs (180 atoms): 2,581 to 5,042 s each on 4 vCPUs (AMD EPYC, Intel Xeon).", "r²SCAN relaxation in our DFT code, 128 runs (180 atoms): 157 to 736 s each on 16 vCPUs (AMD EPYC, Intel Xeon).", "HSE06 single point in our DFT code, 4 runs (180 atoms): 952 to 1,019 s each on 16 vCPUs (AMD EPYC)."]}